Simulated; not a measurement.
{"formula": "PbCdSnCl6", "space_group": "P4_2nm", "property": "Bader charges", "method": {"name": "r²SCAN+rVV10, with Bader's analysis of the density", "program": "our DFT code", "known_error": "In our tests on over 100 crystals, our DFT code's and VASP's mean charges of an element differed by 0.01 e in the median, and by about 0.3 e at most, in perchlorates, where our DFT code's match a calculation with all the electrons."}, "notes": ["A Bader charge is not an oxidation state: in a salt it's usually smaller, and in an alloy it also counts how the atoms share the space.", "Our own script averages the atoms' charges, and gives any maximum of the density on a bond between two like atoms of a non-metal or metalloid to those atoms.", "The values leave out spin–orbit coupling.", "The remaining notes are on the crystal's structure and ground state.", "Without spin–orbit coupling, the gap in r²SCAN+rVV10 of a halide of Tl or Pb is typically about 10% too narrow.", "With spin–orbit coupling a gap in r²SCAN+rVV10 is usually too narrow, so it needn't be nearer the real one than the gap without."], "values": {"mean_charges_e": {"Pb": 1.36, "Cd": 1.25, "Sn": 1.38, "Cl": -0.66}, "mean_basin_volumes_Å3": {"Pb": 24.4, "Cd": 16.0, "Sn": 22.5, "Cl": 33.6}}, "structure": {"cell": {"a": 6.506, "c": 12.598}, "sites": [["Pb", "2a", 0, 0, 0], ["Cd", "2a", 0, 0, 0.3334], ["Sn", "2a", 0, 0, 0.6677], ["Cl", "4c", 0.1885, 0.1885, 0.4908], ["Cl", "4c", 0.1937, 0.1937, 0.1798], ["Cl", "4c", 0.2131, 0.2131, 0.8315]], "relaxed_in": "r²SCAN+rVV10", "starting_structure": "a calculated one from the Alexandria database"}, "ground_state": {"method": "r²SCAN+rVV10", "program": "our DFT code", "energy_above_hull_meV_per_atom": 70, "magnetic_order": "none"}, "run_times": {"this_property": ["Our DFT code, r²SCAN+rVV10 single point with Bader charges (18 atoms, 64 k-points): 54 s on 4 vCPUs (Intel Xeon)."]}}